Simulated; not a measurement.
{"formula": "Cs2CrO4", "space_group": "Pnma", "property": "relaxed structure and ground state", "method": {"name": "revPBE", "program": "dft", "in_general": "The crystal is relaxed with density functional theory in a plane-wave PAW code, using revPBE, a GGA functional, with spin. DFT starts from a learned potential's guess (PET-MAD or PET-OMat) where that lies near the starting structure, and from the starting structure too where the guess goes far. A few collinear magnetic orders are tried wherever a moment survives, and the relaxation keeps the starting symmetry unless such an order lowers it. All this is at 0 K, for perfectly ordered crystals, without zero-point energy, spin–orbit coupling, a Hubbard U or long-range dispersion forces."}, "values": {"volume_Å3_per_atom": 24.63, "density_g_per_cm3": 3.68, "formation_energy_eV_per_atom": -1.958, "band_gap_eV": 3.1, "least_direct_gap_eV": 3.1, "magnetic_order": "none"}, "structure": {"cell": {"a": 8.824, "b": 6.583, "c": 11.874}, "sites": [["Cs", "4c", 0.0003, 0.25, 0.1923], ["Cs", "4c", 0.3291, 0.25, 0.9207], ["Cr", "4c", 0.2722, 0.25, 0.5836], ["O", "4c", 0.2045, 0.25, 0.4521], ["O", "4c", 0.4601, 0.25, 0.58], ["O", "8d", 0.2114, 0.0426, 0.65]], "relaxed_in": "revPBE", "starting_structure": "a measured one from the Crystallography Open Database", "before_relaxation": {"space_group": "Pnma", "cell": {"a": 8.363, "b": 6.226, "c": 11.135}, "sites": [["Cs", "4c", 0.019, 0.25, 0.2], ["Cs", "4c", 0.322, 0.25, 0.917], ["Cr", "4c", 0.242, 0.25, 0.583], ["O", "4c", 0.178, 0.25, 0.447], ["O", "4c", 0.433, 0.25, 0.583], ["O", "8d", 0.178, 0.039, 0.65]]}}, "measured": ["Measured at an unlisted temperature: a = 8.363 Å, b = 6.226 Å and c = 11.135 Å (Miller, Zeitschrift für Kristallographie, 1938; COD 1010443). Cells that old were often given in kX units, and so may be 0.2% too short. The relaxed volume is 19.0% larger. In the measured cell, the relaxed fractional coordinates put every atom within 0.28 Å of its measured place. One Cs atom's nearest neighbours in the measured crystal include O at 3.05 Å, and in the relaxed one those two lie 3.57 Å apart."], "notes_on_the_results": {"notes": ["Relaxed Cs₂CrO₄: space group Pnma, 28 atoms in the primitive cell, 24.63 Å³ per atom, 3.68 g/cm³", "Neighbours: Cs1 has 9 O at 3.12 to 3.57 Å. Cs2 has 10 O at 3.26 to 3.73 Å [1 more O at 4.21 Å]. Cr has 4 O (1 at 1.66 and 3 at 1.67 Å) [CrO₄ tetrahedron]. O1 has 1 Cr at 1.67 Å and 5 Cs at 3.12 to 3.64 Å. O2 has 1 Cr at 1.66 Å and 4 Cs (1 at 3.25, 1 at 3.26 and 2 at 3.57 Å). O3 has 1 Cr at 1.67 Å and 5 Cs at 3.23 to 3.73 Å. The shortest Cs–Cr distance is 3.84 Å.", "DFT ends in this structure both from the starting structure and from a learned potential's guess.", "Formation energy: −1.958 eV per atom, from bcc Cs (space group Im-3m), antiferromagnetic bcc Cr (space group Im-3m) and O₂ molecules.", "Magnetism: no moments survive from a start with parallel spins.", "Band gap (revPBE): 3.10 eV, direct, at Γ."]}, "run_times": {"this_calculation": ["The learned potential PET-OMat, first guess at the structure, which DFT may not use (28 atoms): 9 s on 4 vCPUs (AMD EPYC).", "revPBE single point, 3 runs (28 atoms): from 59 s (18 k-points, spin-polarised) to 63 s (72 k-points) on 4 vCPUs (AMD EPYC), summing to 3.0 min.", "revPBE relaxation, 2 runs (28 atoms): 53 s (12 k-points, 5 steps) and 79 s (18 k-points, 7 steps) on 4 vCPUs (AMD EPYC).", "revPBE single point with band energies, 2 runs (28 atoms, 18 k-points): 8 s (bands at 38 k-points) and 8 s (bands at 17 k-points) on 16 vCPUs (AMD EPYC).", "Together these used 26 vCPU-minutes."]}}